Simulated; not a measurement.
{"title": "Selective deposition: binding and first reactions of B₂H₆ [diborane] on Si(100)-(2×1), with one H on each dimer atom", "notation": "A star marks what is bound to the surface.", "series": [{"series": "Selective deposition: B₂H₆ [diborane] on each surface", "what_changes": "the surface"}, {"series": "Selective deposition: each precursor on Si(100)-(2×1), with one H on each dimer atom", "what_changes": "the precursor"}], "method": {"slab": "The slab was cut from the bulk crystal, with 7 atomic layers and an H-capped back. The lowest 2 layers and their H are held. For this record DFT relaxed all but the 32 held atoms of the slab's 80 (Si₅₆H₂₄), in a periodic cell of 10.87 by 10.87 Å at 90° (1.18 nm²) that is 27.5 Å high.", "dft": "Plane-wave PAW DFT, with a cutoff of 510 eV (around which the plane waves fade out), a 2×2 mesh of k-points shifted from Γ by 0.5 and 0.5 of a step, Gaussian smearing of 0.01 eV and a dipole correction. Each gas is one molecule in a box, at the same cutoff. Structures were converged on r²SCAN+rVV10's own forces, to 0.03 eV/Å unless a doubt says otherwise, by our optimiser, in which a learned potential only chooses the next point. Each energy is then a single point with a search for lower electronic states, magnetic ones included. The values in HSE06-D3(BJ), optB88-vdW, rev-vdW-DF2 and ωB97M-V are such single points on r²SCAN+rVV10's structures, and not those methods' own minima or saddles.", "search_for_poses": "Poses of the whole molecule were proposed by the learned potential PET-MAD-S 1.6.0 and another learned potential, from 240 starts and by brief heating. DFT relaxed 6 of the lowest. The bound state is the lowest that stayed whole, of those and of the reactions' own starts, and a lower one may exist.", "search_for_reactions": "The sorts of reaction were chosen by rule, from the molecule's groups and the face's sites. Each was searched with the potential PET-MAD (PET-MAD-S 1.6, learned from r²SCAN without spin), with D3(BJ) added, from many docked starts at a few sites of each kind and from the lowest poses, by climbing from half-made bonds and by driving them. A second search with a learned potential proposed further paths. DFT followed the likeliest paths of the likeliest sorts, going by their tops and by how firmly their products are held. A product is its own path's, and a lower one may lie at another site. A saddle has a negative curvature in DFT, and was followed down on both sides. No barrier was searched for between the gas, the bound state and a path's own start. A lower path, or another reaction altogether, may exist.", "warnings": "The optimiser's points go through the program's interface for dynamics, which can warn of a trajectory's energy whenever the search jumps to an unrelated structure. A real change of electronic state at a given structure shows against its single point, and is then listed as a doubt.", "states": "All of these are r²SCAN+rVV10's, unless a key names another method. An atom's number is its place in the cell, and a bonded neighbour is any atom within about 1.3 times the sum of the covalent radii, which at a saddle can be a mere contact. Energies count from the surface before the step, with any arriving gas far away. An imaginary wavenumber is from DFT's curvature along a direction that the optimiser's model gave, so its size is a lower limit. Bader's charges are left out where their basins were doubtful, and on a slab with covalent bonds between like atoms, where their signs can mislead. Löwdin's are on another scale, and are too positive by the electrons that their orbitals miss, as their mean shows. A slab's gap and edges are those of the whole thin slab at its k-points, surface states and underside included, so they aren't the material's own. Those points omit Γ, so they can overstate even the slab's gap, and serve only to compare states. Where a molecule has no bound empty level, its LUMO is a state of its box. The dipole is the whole cell's, and is positive where its positive end is on top. Lists of vibrations hold the other atoms still, and so can give a smaller imaginary one. Positions are those of the molecule and the atoms that hold it, with the vacuum along +z."}, "known_errors": ["This method's transition states missed our check against measurements: r²SCAN+rVV10 put 18 of 19, mostly of small molecules on silicon and metals, lower against the gas than experiments do, and was off by 0.38 eV on average (76% of their mean size, or 3.7 decades in a rate at 250 °C), and rev-vdW-DF2 by 0.30 eV (59%). A second check judged r²SCAN+rVV10's mean errors by pass marks that we fixed beforehand. Its measurements are mostly of small molecules, and its desorptions mostly of weakly bound ones, near 200 K. The 55 free-energy barriers to desorption from metals were 22% off, mostly too high, which passes, but is no better than guessing one value for all (rev-vdW-DF2 was 30% off, mostly too low, and misses). Without Au and Ag r²SCAN+rVV10's error is 32%, which would miss. The 31 on bare oxides and graphite were 18% off, which passes (rev-vdW-DF2 was 29% off, and misses). The 20 prefactors of desorption were 1.5 decades off, mostly too high, which only just passes, but is no better than guessing one value for all. The 16 free-energy barriers to a first reaction on metals were 26% off, mostly too low, which misses (rev-vdW-DF2 was 26% off, mostly too low, and misses). The 14 free-energy barriers to a layer's decomposition on metals were 51% off, mostly too high, which misses, and is no better than guessing one value for all (rev-vdW-DF2 was 50% off, and misses). The worst was four times too high, in a perfect layer that left its fragments no free site, and 3 more layers gave no value. The 10 chances that a precursor reacts at a collision were 4.2 decades off, too high in 8, which misses, and is no better than guessing one value for all (rev-vdW-DF2 was 4.0 decades off, too high in 8, and misses). About half of those references are our estimates from the dose that saturates a face, whereas the calculation is for its best site. The 12 chances that H₂ or CH₄ reacts at a collision with a metal were 1.6 decades off, too high in 12, which passes (rev-vdW-DF2 was 1.0 decades off, too high in 10, and passes). The 43 full layers' densities were 27% off, which misses. On metals the outcome was right for 42 of 43 molecules that react on heating, and 18 of 27 that leave whole, which misses. Another 5 of its slowest cases hadn't ended. No rate was checked for a precursor of Mo, Ru or Hf, on a native oxide, or for any precursor on a layer.", "In r²SCAN+rVV10, 39 bound states moved by 0.02 eV on average (1% of the binding), and by 0.2 eV at most. The tops of 34 fastest reactions moved by 0.11 eV (11% of the barrier): four were lower by 0.1 to 0.5 eV, and three were higher, the worst by 0.8 and 1.2 eV. Once a slower reaction's top fell by 0.5 eV, which made it the fastest. Both searches share their potentials and their rules for sites, so they can miss the same path.", "Outside the rates, energies are electronic ones, extrapolated to no smearing, with no zero-point, thermal or entropy terms and no spin–orbit coupling. They hold for this slab and coverage, and the slab's size wasn't varied for this case.", "The face is one ideal slab, without steps, defects or impurities other than any that its description names, and it carries one such molecule in each cell.", "These are calculated steps on ideal slabs, and no forecast of whether or where a film grows, even where the methods agree. A rule that we built on such steps called 22 of 50 published cases of selective deposition rightly (44%), where always saying “no selectivity” gets 25.", "Our H-terminated Si(100) is taken to keep all its H, but a dimer's loss of H₂ costs only 2.2 eV on average in r²SCAN+rVV10. So a hot face has some bare dimers, whose reactions are left out, and can outweigh those that are given."], "doubts": ["This is the flat monohydride, whereas a wafer that was last cleaned in HF is rougher and richer in H."], "binding": {"value": {"quantity": "adsorption energy, which is negative where it binds. With its sign turned it's the barrier to desorption, if none lies in the way of adsorption"}, "relaxed_poses_above_the_lowest_in_r²SCAN+rVV10_eV": "0.00, 0.00, 0.01, 0.01, 0.04, 0.04. These are the relaxations' own energies, before any search for a lower magnetic state.", "held_by": "no bond or hydrogen bond, going by distances", "shortest_distances_Å": {"its B to the face's H": 2.89}, "states": {"the surface alone": {"bonded_neighbours_Å": {"H73": "Si49 1.49", "H78": "Si54 1.49"}, "loewdin_charges_e": {"H73": -0.04, "H78": -0.04, "mean of all atoms": 0.04}, "gap_eV": {"r²SCAN+rVV10": 1.69}, "band_edges_from_the_vacuum_eV": {"r²SCAN+rVV10": {"highest_filled": -5.24, "lowest_empty": -3.56}}, "dipole_e_Å": 0.04}, "the free molecule": {"bonded_neighbours_Å": {"B81": "H84 1.19, H82 1.19, H87 1.31, H83 1.31, B85 1.75", "B85": "H86 1.19, H88 1.19, H87 1.31, H83 1.31, B81 1.75"}, "loewdin_charges_e": {"B81": -0.15, "B85": -0.15, "mean of all atoms": 0.05}, "homo_lumo_gap_eV": {"r²SCAN+rVV10": 6.54}}, "the bound molecule": {"bonded_neighbours_Å": {"H73": "Si49 1.49", "H78": "Si54 1.49", "B81": "H82 1.19, H84 1.19, H83 1.31, H87 1.31, B85 1.75", "B85": "H88 1.19, H86 1.19, H83 1.31, H87 1.31, B81 1.75"}, "loewdin_charges_e": {"H73": -0.05, "H78": -0.05, "B81": -0.16, "B85": -0.18, "mean of all atoms": 0.04}, "gap_eV": {"r²SCAN+rVV10": 1.69}, "dipole_e_Å": 0.04}}, "vibrations": {"method": "r²SCAN+rVV10, harmonic, with imaginary wavenumbers written as negative", "moving_atoms": "H6B2", "zero_point_energy_less_the_reactants_eV": 0.03, "wavenumbers_per_cm": [2699, 2678, 2604, 2584, 2177, 2025, 1874, 1692, 1186, 1173, 981, 980, 936, 907, 892, 858, 817, 342, 155, 121, 92, 51, 38, 36]}, "positions_Å": "Si49 3.24 4.92 14.94; Si54 -0.52 8.68 14.94; H73 2.89 5.29 16.35; H78 -0.15 8.33 16.35; B81 -0.66 4.77 18.65; H82 -0.48 4.94 19.82; H83 -0.89 5.93 18.08; H84 -1.45 3.98 18.24; B85 0.27 5.70 17.50; H86 0.09 5.53 16.34; H87 0.50 4.55 18.08; H88 1.06 6.50 17.90"}, "reactions": [{"sort": "exchange of its H with the face's Si–H", "equation": "Si–H* + B₂H₆ → Si–B₂H₅* + H₂", "reacting_bonds": {"where_the_path's_search_began": "at a SiH bonded to three Si, with that group's own hydrogen", "bonds_to_form": ["H79–H87", "B81–Si55"], "bonds_to_break": ["Si55–H79", "B81–H87"], "bonds_free_to_break_or_stay": ["B85–H87"]}, "outcome": "Two saddles were found on the path.", "doubts": ["Some of these results are doubtful; see the notes after them."], "values": [{"quantity": "barrier, from the bound molecule to the highest saddle"}, {"quantity": "energy of the highest saddle, from the reactants apart", "eV": {"r²SCAN+rVV10": 1.26, "optB88-vdW": 1.26, "rev-vdW-DF2": 1.21}, "agreement": "The slab's 5 methods with dispersion agree on the sign, and span 0.37 eV, or 29% of r²SCAN+rVV10's value."}, {"quantity": "energy of the path's last minimum, from the reactants apart. It lies near or above the products apart, and no barrier between the two is known"}, {"quantity": "reaction energy with the by-product in the gas, from the reactants apart", "eV": {"r²SCAN+rVV10": -0.04, "optB88-vdW": -0.12, "rev-vdW-DF2": -0.11}, "agreement": "The slab's 5 methods with dispersion lie on both sides of zero, and span 0.14 eV, about a value near zero."}], "notes": ["Where two minima follow each other on the path, the saddle between them wasn't located. They can differ in conformation or in bonding."], "states": [{"state": "the path's start", "is": "a minimum", "energy_eV": -0.12, "lengths_Å": {"H79–H87": 2.33, "B81–Si55": 4.33, "Si55–H79": 1.49, "B81–H87": 1.31, "B85–H87": 1.31}, "bonded_neighbours_Å": {"Si55": "H79 1.49, Si47 2.35, Si42 2.36, Si54 2.41", "H79": "Si55 1.49", "B81": "H84 1.19, H82 1.19, H87 1.31, H83 1.32, B85 1.75", "B85": "H86 1.19, H88 1.19, H87 1.31, H83 1.31, B81 1.75", "H87": "B85 1.31, B81 1.31"}, "loewdin_charges_e": {"Si55": 0.15, "H79": -0.07, "B81": -0.16, "B85": -0.16, "H87": 0.21, "mean of all atoms": 0.04}, "gap_eV": {"r²SCAN+rVV10": 1.69}, "dipole_e_Å": 0.03}, {"state": "saddle 1", "is": "a saddle", "energy_eV": 0.86, "lengths_Å": {"H79–H87": 2.01, "B81–Si55": 2.7, "Si55–H79": 1.57, "B81–H87": 1.96, "B85–H87": 1.21}, "angles_deg": {"Si55–H79–H87": 121, "B81–H87–H79": 43, "B85–H87–H79": 107, "H79–Si55–B81": 26, "H87–B81–Si55": 82}, "imaginary_wavenumber_per_cm": 448, "bonded_neighbours_Å": {"Si55": "H79 1.57, Si47 2.34, Si42 2.34, Si54 2.41", "H79": "B81 1.46, Si55 1.57", "B81": "H84 1.19, H82 1.20, H83 1.35, H79 1.46, B85 1.92", "B85": "H86 1.20, H88 1.20, H87 1.21, H83 1.27, B81 1.92", "H87": "B85 1.21"}, "loewdin_charges_e": {"Si55": 0.29, "H79": 0.02, "B81": -0.14, "B85": -0.47, "H87": 0.1, "mean of all atoms": 0.04}, "gap_eV": {"r²SCAN+rVV10": 1.64}, "dipole_e_Å": -0.17}, {"state": "intermediate 1", "is": "a minimum", "energy_eV": 0.53, "lengths_Å": {"H79–H87": 3.6, "B81–Si55": 2.45, "Si55–H79": 1.61, "B81–H87": 2.9, "B85–H87": 1.2}, "other_bonds_since_the_reactants": "H79–B81 formed"}, {"state": "intermediate 2", "is": "a minimum", "energy_eV": 0.61, "lengths_Å": {"H79–H87": 2.42, "B81–Si55": 2.28, "Si55–H79": 1.65, "B81–H87": 2.65, "B85–H87": 1.21}, "other_bonds_since_the_reactants": "H79–B81 formed, and B81–B85 parted"}, {"state": "saddle 2", "is": "a saddle", "energy_eV": 1.26, "lengths_Å": {"H79–H87": 1.01, "B81–Si55": 2.07, "Si55–H79": 2.15, "B81–H87": 2.5, "B85–H87": 1.27}, "angles_deg": {"Si55–H79–H87": 148, "B81–H87–H79": 20, "B85–H87–H79": 76, "H79–Si55–B81": 44, "H87–B81–Si55": 83}, "imaginary_wavenumber_per_cm": 459, "bonded_neighbours_Å": {"Si55": "B81 2.07, Si42 2.36, Si47 2.36, Si54 2.42", "H79": "B85 1.42", "B81": "H84 1.19, H82 1.21, H83 1.33, Si55 2.07, B85 2.14", "B85": "H86 1.19, H88 1.19, H87 1.27, H83 1.32, H79 1.42, B81 2.14", "H87": "B85 1.27"}, "loewdin_charges_e": {"Si55": 0.21, "H79": 0.26, "B81": -0.49, "B85": -0.32, "H87": 0.19, "mean of all atoms": 0.04}, "gap_eV": {"r²SCAN+rVV10": 1.68}, "dipole_e_Å": 0.02}, {"state": "the path's end", "is": "a minimum", "energy_eV": 1.08, "lengths_Å": {"H79–H87": 0.84, "B81–Si55": 2.02, "Si55–H79": 2.98, "B81–H87": 2.6, "B85–H87": 1.34}, "bonded_neighbours_Å": {"Si55": "B81 2.02, Si42 2.36, Si47 2.36, Si54 2.42", "H79": "H87 0.84, B85 1.36", "B81": "H84 1.20, H82 1.20, H83 1.37, Si55 2.02", "B85": "H88 1.19, H86 1.20, H83 1.26, H87 1.34, H79 1.36", "H87": "H79 0.84, B85 1.34"}, "loewdin_charges_e": {"Si55": 0.18, "H79": 0.27, "B81": -0.45, "B85": -0.28, "H87": 0.29, "mean of all atoms": 0.04}, "gap_eV": {"r²SCAN+rVV10": 1.69}, "dipole_e_Å": 0.38, "other_bonds_since_the_reactants": "H79–B85 formed, and B81–B85 parted"}, {"state": "the surface after the step", "is": "a minimum", "lengths_Å": {"B81–Si55": 2.16}, "bonded_neighbours_Å": {"Si55": "B85 2.14, B81 2.16, Si42 2.35, Si47 2.36, Si54 2.44", "B81": "H84 1.19, H82 1.20, H83 1.31, B85 1.75, Si55 2.16", "B85": "H86 1.19, H88 1.20, H83 1.32, B81 1.75, Si55 2.14"}, "loewdin_charges_e": {"Si55": 0.31, "B81": -0.3, "B85": -0.32, "mean of all atoms": 0.04}, "gap_eV": {"r²SCAN+rVV10": 1.68}, "band_edges_from_the_vacuum_eV": {"r²SCAN+rVV10": {"highest_filled": -5.34, "lowest_empty": -3.65}}, "dipole_e_Å": -0.02, "other_bonds_since_the_reactants": "Si55–B85 formed"}, {"state": "the leaving gas", "is": "a molecule of H₂", "lengths_Å": {"H79–H87": 0.74}, "bonded_neighbours_Å": {"H79": "H87 0.74", "H87": "H79 0.74"}, "loewdin_charges_e": {"H79": 0.04, "H87": 0.04, "mean of all atoms": 0.04}, "homo_lumo_gap_eV": {"r²SCAN+rVV10": 10.91}}], "positions_Å": {"saddle 2": "Si42 6.88 9.44 13.73; Si47 9.59 12.15 13.72; Si54 10.36 8.67 14.93; Si55 8.65 10.39 14.97; H79 8.66 9.78 17.04; B81 8.13 11.26 16.77; H82 7.14 11.83 16.38; H83 7.34 10.82 17.75; H84 8.99 11.92 17.27; B85 7.86 9.69 18.21; H86 8.29 10.01 19.27; H87 8.85 9.06 17.71; H88 6.94 8.96 18.05", "the surface after the step": "Si42 6.87 9.42 13.71; Si47 9.60 12.15 13.72; Si54 10.39 8.66 14.94; Si55 8.64 10.36 14.92; B81 7.76 11.64 16.42; H82 6.64 11.62 15.98; H83 7.68 11.05 17.58; H84 8.32 12.69 16.52; B85 8.57 10.23 17.06; H86 9.63 10.41 17.56; H88 8.05 9.15 17.16"}, "notes_on_the_results": {"doubts": ["By intermediate 2, H79–B81 formed, and B81–B85 parted too. The energies include that.", "By the path's end, H79–B85 formed too. The energies include that.", "Another proposed path, which might be lower, came to nothing in DFT. It reacted in another way first."]}}, {"sort": "scission of its B–H bond", "equation": "B₂H₆ → B₂H₅* + H*, opening one of the face's Si–Si bonds", "outcome": "All the structures that it had calculated, on any proposed path, were then linked to their near neighbours. The top that is given is the highest structure on the lowest such chain from the whole molecule to a product of this sort, perhaps at another site. That product lies at about +0.7 eV in r²SCAN+rVV10, but the products that are given are the first search's. Any doubts or notes on a saddle or a path are the first search's.", "doubts": ["Its top is the highest structure on the lowest way through all that DFT's search calculated, and may be no true saddle."], "values": [{"quantity": "barrier, from the bound molecule to the approximate top"}, {"quantity": "energy of the approximate top, from the reactants apart"}, {"quantity": "reaction energy with all the products on the surface, from the reactants apart", "eV": {"r²SCAN+rVV10": 0.62, "optB88-vdW": 0.53, "rev-vdW-DF2": 0.58}, "agreement": "The slab's 5 methods with dispersion agree on the sign, and span 0.09 eV, or 15% of r²SCAN+rVV10's value."}], "notes": ["HSE06-D3(BJ)'s values are less sure, since the program warned of the saddle (dispersion reference change)."], "states": [{"state": "the approximate top", "lengths_Å": {"B81–Si49": 2.16, "H82–Si41": 2.01, "B81–H82": 1.24, "Si49–Si41": 3.55}, "bonded_neighbours_Å": {"Si41": "B81 2.10, Si50 2.34, Si34 2.34, Si37 2.39", "Si49": "H73 1.48, H82 1.70, B81 2.16, Si48 2.35, Si52 2.40", "B81": "H84 1.19, H82 1.24, H87 1.25, Si41 2.10, Si49 2.16, B85 2.13", "H82": "B81 1.24, Si49 1.70"}, "loewdin_charges_e": {"Si41": 0.19, "Si49": 0.46, "B81": -0.47, "H82": 0.15, "mean of all atoms": 0.04}, "gap_eV": {"r²SCAN+rVV10": 1.81}, "dipole_e_Å": -0.34}, {"state": "the path's end", "is": "a minimum", "energy_eV": 0.62, "lengths_Å": {"B81–Si49": 2.14, "H83–Si48": 1.48, "B81–H83": 2.62, "B85–H83": 2.89, "Si49–Si48": 3.72}, "bonded_neighbours_Å": {"Si48": "H83 1.48, Si36 2.33, Si56 2.34, Si33 2.35", "Si49": "H73 1.49, B85 2.13, B81 2.14, Si52 2.39, Si41 2.41", "B81": "H84 1.19, H82 1.20, H87 1.31, B85 1.75, Si49 2.14", "H83": "Si48 1.48", "B85": "H86 1.19, H88 1.20, H87 1.31, B81 1.75, Si49 2.13"}, "loewdin_charges_e": {"Si48": 0.14, "Si49": 0.43, "B81": -0.3, "H83": -0.09, "B85": -0.3, "mean of all atoms": 0.04}, "gap_eV": {"r²SCAN+rVV10": 1.8}, "dipole_e_Å": -0.02, "other_bonds_since_the_reactants": "Si49–B85 formed"}]}], "rates": {"about": "Rates are by transition-state theory, from each named method's energies on r²SCAN+rVV10's structures, with a value for each temperature. The spread is the range of the methods' logarithms. rev-vdW-DF2 and optB88-vdW are close kin, so their agreement shows little. Gases are ideal, with their translation, rigid rotation, symmetry number and spin. Calculated vibrations are r²SCAN+rVV10's harmonic ones, of the whole molecule and of the surface's light atoms that it engages. A small imaginary one counts as real, and any under 50 cm⁻¹ is raised to that. Estimated vibrations come from a rule of ours, which turns a gas's rigid motions into soft vibrations and is fitted to calculated ones, so their prefactors are only typical ones. On 919 calculated states, most of them outside that fit, it misses the free energy's thermal part by 12% on average (about 13-fold in a rate at 280 °C), and by far more with bulky ligands, so it's shifted to match a like calculated state where there is one. Every site is taken to cover 0.2 nm², to match the calculated one, to ignore its neighbours and to trap each molecule that strikes it while it's empty. Desorption follows from that by detailed balance. “At once” marks a constant over kT/h, about 10¹³ s⁻¹, where this theory fails and no spread is given. A reaction's rate is how fast an unreacted site is converted for good, if that were its only reaction. A product can fall back until its by-product leaves, or until a further step uses it up, which is assumed to take a second. Only the time that a site spends unreacted is counted, so a rate can exceed that step's. The rate includes the wait for a molecule, so it can't exceed the collisions, and methods that all reach that limit may still differ on the barrier. Tunnelling, other conformers and a weakly bound molecule's free gliding are left out, so the spread isn't the whole error. These are single steps on an ideal face, and not rates of growth.", "celsius": [150, 250, 350, 450], "gas_pressure_Pa": 10, "log10_collisions_with_a_site_per_second": [4.7, 4.6, 4.6, 4.6], "the_whole_molecule": {"vibrations": "calculated", "entropy_of_adsorption_J_per_mol_K_at_250_C_and_1_bar": -114, "desorption": {"log10_rate_constant_per_second": {"r²SCAN+rVV10": ["at once", "at once", "at once", "at once"], "rev-vdW-DF2": ["at once", "at once", "at once", "at once"], "optB88-vdW": [12.4, 12.8, 13.1, "at once"]}}, "log10_share_of_sites_taken_if_it_did_not_react": {"r²SCAN+rVV10": [-8.8, -9.0, -9.2, -9.3], "rev-vdW-DF2": [-8.6, -8.9, -9.0, -9.1], "optB88-vdW": [-7.8, -8.2, -8.5, -8.6], "spread": [1.0, 0.8, 0.7, 0.7]}}, "reactions": [{"equation": "Si–H* + B₂H₆ → Si–B₂H₅* + H₂", "vibrations": "calculated", "over_its_transition_state_from_the_bound_molecule": {"log10_prefactor_per_second_at_250_C": 12.5, "log10_rate_constant_per_second": {"r²SCAN+rVV10": [-3.4, -0.4, 1.7, 3.2], "rev-vdW-DF2": [-3.0, -0.1, 1.9, 3.4], "optB88-vdW": [-4.6, -1.3, 0.9, 2.5], "spread": [5.0, 4.0, 3.3, 2.9]}}, "log10_reverse_rate_constant_per_second": {"r²SCAN+rVV10": [11.8, 12.1, 12.2, 12.3], "rev-vdW-DF2": [11.9, 12.1, 12.3, 12.4], "optB88-vdW": [11.3, 11.6, 11.9, 12.0], "spread": [2.4, 2.0, 1.7, 1.5]}, "log10_chance_that_a_colliding_molecule_reacts_before_it_leaves": {"r²SCAN+rVV10": [-16.9, -14.1, -12.1, -10.6], "rev-vdW-DF2": [-16.3, -13.6, -11.7, -10.3], "optB88-vdW": [-17.0, -14.2, -12.2, -10.7], "spread": [4.5, 3.6, 3.0, 2.6]}, "log10_rate_per_site_per_second_if_it_were_the_only_reaction": {"r²SCAN+rVV10": [-12.2, -9.4, -7.5, -6.1], "rev-vdW-DF2": [-11.6, -8.9, -7.1, -5.7], "optB88-vdW": [-12.3, -9.5, -7.6, -6.1], "spread": [4.5, 3.6, 3.0, 2.6]}}, {"equation": "B₂H₆ → B₂H₅* + H*, opening one of the face's Si–Si bonds", "note": "An approximate top stands in for its transition state, so its rate is rough. By r²SCAN+rVV10 at 250 °C its product mostly falls back, so its rate rests on the assumed further step, and would be higher if that is quicker.", "vibrations": "calculated and estimated", "over_its_transition_state_from_the_bound_molecule": {"log10_prefactor_per_second_at_250_C": 11.4, "log10_rate_constant_per_second": {"r²SCAN+rVV10": [-9.6, -5.6, -2.9, -0.9], "rev-vdW-DF2": [-9.2, -5.3, -2.6, -0.7], "optB88-vdW": [-10.2, -6.0, -3.2, -1.2], "spread": [2.3, 1.8, 1.5, 1.3]}}, "log10_rate_per_site_per_second_if_it_were_the_only_reaction": {"r²SCAN+rVV10": [-18.6, -16.9, -15.9, -15.2], "rev-vdW-DF2": [-18.1, -16.5, -15.6, -14.9], "optB88-vdW": [-18.0, -16.0, -15.2, -14.6], "spread": [1.6, 0.9, 0.7, 0.6]}}]}, "run_times": ["placing of the adsorbate's starts, by geometry alone: 4 s on 4 vCPUs (AMD EPYC).", "relaxations with a learned potential, and not DFT, 2 runs (88 atoms): 5 to 34 s each on one shared H100.", "anneals by molecular dynamics, and relaxations with a learned potential, and not DFT, 3 runs (86 to 88 atoms): 35 to 46 s each on one shared H100.", "search for poses with the learned potential PET-MAD-S 1.6.0 and D3 (88 atoms): 711 s on 16 vCPUs (AMD EPYC).", "r²SCAN+rVV10 relaxation, with the learned potential PET-MAD choosing the steps, 13 runs (80 to 88 atoms): 28 to 187 s each on 16 vCPUs (AMD EPYC, Intel Xeon).", "r²SCAN+rVV10 single point, with a search for lower electronic states, 18 runs (80 to 88 atoms): 46 to 317 s each on 16 vCPUs (AMD EPYC, Intel Xeon).", "r²SCAN+rVV10 relaxation of a molecule in the DFT code, with the learned potential PET-MAD choosing the steps, 2 runs (2 to 8 atoms): 21 to 23 s each on 8 vCPUs (AMD EPYC, Intel Xeon).", "r²SCAN+rVV10 single point of a molecule in the DFT code, with a search for lower electronic states, 2 runs (2 to 8 atoms): 22 to 41 s each on 8 vCPUs (AMD EPYC, Intel Xeon).", "search for the step's paths with the learned potential PET-MAD and D3(BJ), 2 runs (88 atoms): 3,688 to 5,741 s each on 16 vCPUs (AMD EPYC).", "first guesses at the step's saddles with the learned potential PET-MAD and D3(BJ), 2 runs (88 atoms): 197 to 257 s each on 16 vCPUs (AMD EPYC, Intel Xeon).", "searches for saddles and their ends with a learned potential, and not DFT, 6 runs (88 atoms): 12 to 450 s each on one shared H100.", "turning groups about their bonds, with no energies, 2 runs: 3 s each on 4 vCPUs (AMD EPYC).", "checks of the proposed structures with the learned potential PET-MAD and D3(BJ), 2 runs (88 atoms): 43 to 111 s each on 8 vCPUs (AMD EPYC).", "r²SCAN+rVV10 search for saddles and their ends in the DFT code, with the learned potential PET-MAD choosing the steps, 2 runs (88 atoms): 1,452 to 2,412 s each on 32 vCPUs (Intel Xeon).", "rev-vdW-DF2 single point of a molecule in the DFT code, with a search for lower electronic states, 2 runs (2 to 8 atoms): 13 to 54 s each on 8 vCPUs (Intel Xeon).", "optB88-vdW single point of a molecule in the DFT code, with a search for lower electronic states, 2 runs (2 to 8 atoms): 14 to 49 s each on 8 vCPUs (Intel Xeon).", "HSE06-D3(BJ) single point of a molecule in the DFT code, with a search for lower electronic states, 2 runs (2 to 8 atoms): 13 to 43 s each on 8 vCPUs (Intel Xeon).", "ωB97M-V single point of a molecule in the DFT code, with a search for lower electronic states, 2 runs (2 to 8 atoms): 39 to 61 s each on 8 vCPUs (AMD EPYC, Intel Xeon).", "rev-vdW-DF2 single point, with a search for lower electronic states, 4 runs (80 to 88 atoms): 33 to 138 s each on 16 vCPUs (AMD EPYC, Intel Xeon).", "optB88-vdW single point, with a search for lower electronic states, 4 runs (80 to 88 atoms): 29 to 62 s each on 16 vCPUs (AMD EPYC).", "HSE06-D3(BJ) single point, with a search for lower electronic states (80 atoms): 22 s on one H200.", "ωB97M-V single point, with a search for lower electronic states (80 atoms): 34 s on one H200.", "rev-vdW-DF2 single points on 5 structures in the DFT code, with a search for lower electronic states (88 atoms): 556 s on 16 vCPUs (Intel Xeon).", "optB88-vdW single points on 5 structures in the DFT code, with a search for lower electronic states (88 atoms): 181 s on 16 vCPUs (AMD EPYC).", "HSE06-D3(BJ) single points on 5 structures in the DFT code, with a search for lower electronic states (88 atoms): 3,988 s on 16 vCPUs (Intel Xeon).", "ωB97M-V single points on 5 structures in the DFT code, with a search for lower electronic states (88 atoms): 6,442 s on 16 vCPUs (Intel Xeon).", "rev-vdW-DF2 single points on 3 structures in the DFT code, with a search for lower electronic states (88 atoms): 128 s on 16 vCPUs (AMD EPYC).", "optB88-vdW single points on 3 structures in the DFT code, with a search for lower electronic states (88 atoms): 129 s on 16 vCPUs (AMD EPYC).", "HSE06-D3(BJ) single points on 3 structures in the DFT code, with a search for lower electronic states (88 atoms): 1,274 s on 16 vCPUs (Intel Xeon).", "ωB97M-V single points on 3 structures in the DFT code, with a search for lower electronic states (88 atoms): 2,740 s on 16 vCPUs (AMD EPYC).", "r²SCAN+rVV10 force constants by finite differences in the DFT code, 8 runs (80 to 88 atoms): 83 to 1,917 s each on 16 vCPUs (AMD EPYC, Intel Xeon).", "r²SCAN+rVV10 force constants by finite differences in the DFT code, 2 runs (2 to 8 atoms): 32 to 303 s each on 8 vCPUs (Intel Xeon).", "HSE06-D3(BJ) single point, with a search for lower electronic states, 3 runs (88 atoms): 247 to 336 s each on 16 vCPUs (AMD EPYC, Intel Xeon).", "ωB97M-V single point, with a search for lower electronic states, 3 runs (88 atoms): 790 to 2,720 s each on 16 vCPUs (AMD EPYC, Intel Xeon)."]}